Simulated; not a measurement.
{"formula": "HfSe2", "space_group": "P-3m1", "property": "core-level shift in X-ray photoemission", "of": {"line": "Se 3d", "reference": "2H-NbSe₂, in space group 194"}, "method": {"name": "r²SCAN without spin–orbit coupling, with a core electron taken out of one atom in a supercell of 54 atoms, and the valence electrons relaxed (ΔSCF). Our own script subtracts the reference crystal's result", "program": "VASP 6.6.1, with our DFT code and pydefect 0.10.1 for a charged supercell's images", "known_error": "In our tests on 31 lines of mostly covalent crystals with a gap and no oxygen or halogen, it missed the measured shifts by 0.3 eV on average, usually too high, and by about 0.9 in diamond, AlN and ZnS, while in ionic oxides most shifts were about 1 eV too high."}, "notes": ["The hole leaves the supercell charged. The screening part includes a correction of +0.19 eV for its periodic images, with the electrons' permittivity of 5.9 to 11.3 that our DFT code gives in r²SCAN.", "Counted from the valence band's top, as the known error's measurements of such crystals are too, a shift tells as much of that top as of the atom's charge. Counted from the Fermi level, as most spectra are, the line would lie higher by up to that top's real distance from the conduction band. The top is r²SCAN's, whose error differs between kinds of state, so a small shift between two crystals with unlike tops may be the functional's.", "A positive shift is a higher binding energy than the reference's. The initial-state part is from the level's depth in the ground state, and the screening part is positive where the hole is screened less well than in the reference. Satellites, vibrations and surfaces are left out.", "The level's depth is from the crystal's own cell, and the screening part from two runs of the supercell with the same settings, with the hole and without. There the hole's atom is a species of its own, and the others may have softer PAW files.", "The reference was calculated at its measured structure.", "The remaining notes are on the crystal's structure and ground state.", "With spin–orbit coupling a gap in r²SCAN+rVV10 is usually too narrow, so it needn't be nearer the real one than the gap without."], "caution": "The crystal's structure or ground state is in some doubt; see the notes after the results.", "values": {"binding_energy_from_the_valence_band_top_eV": 53.31, "binding_energy_shift_eV": 0.21, "initial_state_part_eV": -0.44, "screening_part_eV": 0.64, "counted_from": "the valence band's top", "reference_counted_from": "the Fermi level"}, "structure": {"cell": {"a": 3.752, "c": 6.207}, "sites": [["Hf", "1a", 0, 0, 0], ["Se", "2d", "1/3", "2/3", 0.2511]], "relaxed_in": "r²SCAN+rVV10", "starting_structure": "a calculated one from the Materials Project"}, "ground_state": {"method": "r²SCAN+rVV10", "program": "our DFT code", "energy_above_hull_meV_per_atom": 0, "magnetic_order": "none"}, "notes_on_the_results": {"notes": ["The remaining notes are on the crystal's structure and ground state.", "At its size, the gap in r²SCAN+rVV10 is typically 20 to 40% too narrow, by our tests, and can be under half the real one."]}, "run_times": {"this_property": ["Our DFT code, r²SCAN DFPT permittivity and Born charges with their ground state (3 atoms, 450 k-points, 1,944-point k-mesh for the density and further k-points of its own for the field's response): 70 s on 4 vCPUs (AMD EPYC).", "pydefect, image-charge correction: 2 s on 4 vCPUs (Intel Xeon).", "Its runs, timed or not, include those on its reference."]}}